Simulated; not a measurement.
{"formula": "Rb4CeO4", "space_group": "P-1", "property": "band gap", "method": {"name": "HSE06, without phonons or spin–orbit coupling, but for the values that name the coupling", "program": "dft", "known_error": "In our three tests on gaps that end in an empty f level, HSE06 without spin–orbit coupling lay 0 to 1.1 eV above the measured optical gap."}, "caution": "The crystal's structure or ground state is in some doubt; see the notes after the results.", "values": {"band_gap_eV": 3.36, "gap_type": "direct", "valence_top_at": "Γ", "conduction_bottom_at": "Γ", "least_direct_gap_eV": 3.36, "band_gap_with_spin_orbit_eV": 3.31}, "structure": {"cell": {"a": 6.949, "b": 6.97, "c": 10.454, "alpha": 79.36, "beta": 71.59, "gamma": 67.11}, "sites": [["Rb", "2i", 0.0119, 0.2724, 0.4419], ["Rb", "2i", 0.0953, 0.7334, 0.1784], ["Rb", "2i", 0.2544, 0.2342, 0.0234], ["Rb", "2i", 0.4587, 0.2226, 0.6117], ["Ce", "2i", 0.3473, 0.7155, 0.7592], ["O", "2i", 0.1542, 0.5254, 0.8056], ["O", "2i", 0.2039, 0.9649, 0.6288], ["O", "2i", 0.3421, 0.4619, 0.3614], ["O", "2i", 0.3465, 0.8503, 0.9239]], "relaxed_in": "r²SCAN", "starting_structure": "a guess, made by putting other elements into another crystal's structure, and relaxing or resizing it with learned potentials"}, "ground_state": {"method": "r²SCAN", "program": "dft", "energy_above_hull_meV_per_atom": 0, "band_gap_eV": 2.3, "magnetic_order": "none"}, "notes_on_the_results": {"notes": ["The gap with spin–orbit coupling is HSE06's, less the 0.05 eV that the coupling takes from the gap in r²SCAN on this structure.", "The remaining notes are on the crystal's structure and ground state.", "Learned potentials relaxed some other structures of this formula and put them higher, and DFT didn't calculate them, so one may still be lower."]}, "run_times": {"this_property": ["HSE06 single point with band energies (18 atoms, 24 k-points, bands at 4 k-points): 3.1 min on 32 vCPUs (Intel Xeon).", "r²SCAN+SOC single point with band energies (18 atoms, 24 k-points, with a search for the band edges over many further k-points): 42 s on 16 vCPUs (Intel Xeon).", "Together these used 1.8 vCPU-hours.", "Of these, the runs added for a study of the band edges with spin–orbit coupling (methods run: r²SCAN+SOC) used 11 vCPU-minutes.", "A calculation may also rest on runs that weren't added for it."]}}